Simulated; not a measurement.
{"formula": "YMgCo2Ge2", "space_group": "P-3m1", "property": "Bader charges", "method": {"name": "r²SCAN, with Bader's analysis of the density", "program": "our DFT code", "known_error": "In our tests on over 100 crystals, our DFT code's and VASP's mean charges of an element differed by 0.01 e in the median, and by about 0.3 e at most, in perchlorates, where our DFT code's match a calculation with all the electrons."}, "notes": ["A Bader charge is not an oxidation state: in a salt it's usually smaller, and in an alloy it also counts how the atoms share the space.", "Our own script averages the atoms' charges, and gives any maximum of the density on a bond between two like atoms of a non-metal or metalloid to those atoms.", "Electrons between the atoms, as in an electride, count as an atom's unless the density has a maximum there.", "The remaining notes are on the crystal's structure and ground state.", "r²SCAN puts the magnetic metals Cr, Fe and Co too low in energy beside many of their compounds, so one that has been made can seem unstable, most of all where that element is among its competing phases.", "r²SCAN can give a metal moments that are too large, or that the real one lacks, and can choose the wrong order."], "caution": "The crystal's structure or ground state is in some doubt; see the notes after the results.", "structure": {"cell": {"a": 4.115, "c": 6.643}, "sites": [["Y", "1a", 0, 0, 0], ["Mg", "1b", 0, 0, 0.5], ["Co", "2d", "1/3", "2/3", 0.3487], ["Ge", "2d", "1/3", "2/3", 0.7204]], "relaxed_in": "r²SCAN", "starting_structure": "a calculated one from the Alexandria database"}, "values": {"mean_charges_e": {"Y": 1.71, "Mg": 1.6, "Co": -0.62, "Ge": -1.03}, "mean_basin_volumes_Å3": {"Y": 16.0, "Mg": 5.0, "Co": 16.2, "Ge": 22.0}}, "ground_state": {"method": "r²SCAN", "program": "our DFT code", "energy_above_hull_meV_per_atom": 75, "magnetic_order": "ferromagnetic", "kind_of_order_is_decided_in_this_method": false}, "notes_on_the_results": {"notes": ["The remaining notes are on the crystal's structure and ground state.", "The magnetic order is undecided, since the lowest states are too close to rank with confidence."]}, "run_times": {"this_property": ["Our DFT code, r²SCAN single point with Bader charges (6 atoms, 1,152 k-points, spin-polarised): 60 s on 4 vCPUs (AMD EPYC)."]}}